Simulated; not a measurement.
{"formula": "GeSe2", "space_group": "Ibam", "property": "orbital make-up of the electronic states", "method": {"name": "r²SCAN+rVV10, with Löwdin's projections of the states", "program": "our DFT code", "known_error": "In our tests on 61 crystals, our DFT code and VASP agreed within 0.05 eV on a centre and 1 point on a share nine times in ten, but another choice of orbitals often changes a share by 10 to 60% of itself, and typically moves a centre by 0.1 eV, or by 0.3 for an early metal's d and 0.7 for a metal's p."}, "notes": ["Our DFT code projects the states on free atoms' orbitals, made orthogonal by Löwdin's method, and our own script averages over energy, so counts and shares are approximate.", "A shell's centre is the mean energy of the middle 80% of its filled states, over all its element's atoms, and its marks are the means around their 10% and 90% points. Its count includes its share of the bonds, so a formally empty shell has one too.", "Energies are from the valence-band top, and states are counted down to −17 eV. A shell may have gaps between its marks, so its centre is a mean and needn't be a level. Weight in a distant band can pull a mark far out, and the centre too.", "The shares of the highest filled and the lowest empty state are means over any states that are degenerate with them. Those within 0.3 eV can differ, since a flatter band nearby can outweigh that state.", "The rest of the states lies in shells that aren't named, such as most elements' outer s, or in no orbital, as between the atoms.", "These states are calculated without spin–orbit coupling, which would split Se 4p.", "The remaining notes are on the crystal's structure and ground state.", "The gap in r²SCAN+rVV10 is typically 20 to 30% too narrow, by our tests."], "caution": "The crystal's structure or ground state is in some doubt; see the notes after the results.", "values": {"filled_shells": {"Ge 4s": {"electrons_per_atom": 1.3, "centre_eV": -9.21, "lower_mark_eV": -14.5, "upper_mark_eV": -6.3}, "Ge 4p": {"electrons_per_atom": 2.2, "centre_eV": null, "lower_mark_eV": null, "upper_mark_eV": -1.9}, "Se 4p": {"electrons_per_atom": 4.4, "centre_eV": -2.11, "lower_mark_eV": -5.6, "upper_mark_eV": -0.4}}, "shares_within_0.3_eV_of_the_valence_band_top_percent": {"Se 4p": 98, "the rest": 1}, "shares_within_0.3_eV_of_the_conduction_band_bottom_percent": {"Se 4p": 63, "Ge 4s": 32, "Ge 4p": 2, "the rest": 3}, "shares_of_the_highest_filled_state_percent": {"Se 4p": 99, "the rest": 1}, "shares_of_the_lowest_empty_state_percent": {"Se 4p": 64, "Ge 4s": 33, "the rest": 3}}, "structure": {"cell": {"a": 6.254, "b": 9.082, "c": 6.135}, "sites": [["Ge", "4a", 0, 0, 0.25], ["Se", "8j", 0.2165, 0.1319, 0]], "relaxed_in": "r²SCAN+rVV10", "starting_structure": "a calculated one from the Alexandria database"}, "ground_state": {"method": "r²SCAN+rVV10", "program": "our DFT code", "energy_above_hull_meV_per_atom": 40, "magnetic_order": "none"}, "notes_on_the_results": {"notes": ["Part of Ge 4p lies far down, among the s bands, which pull its lower mark down to −13.0 eV, and can pull its centre too, which comes out at −5.43 eV, so neither is given as a value.", "The remaining notes are on the crystal's structure and ground state.", "The crystal lies 40 meV per atom above another structure of this formula, one from the Materials Project in space group I-42d, whose strongest bonds, judged by their lengths, form a three-dimensional network."]}, "run_times": {"this_property": ["Our DFT code, r²SCAN+rVV10 single point with density of states (6 atoms, 6×6×6 k-mesh, 12×12×12 k-mesh for the density of states): 14 s on 16 vCPUs (AMD EPYC)."]}}